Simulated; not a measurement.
{"formula": "Ba2MgHfSe5", "space_group": "Cmc2_1", "property": "surface energy and band edges", "of": {"face": "(1 0 0)", "termination": "half a plane of Ba2MgHfSe5, with Ba2MgHfSe5 at 2.08 Å beneath it as cut"}, "method": {"name": "r²SCAN+rVV10 on a slab", "program": "dft"}, "notes": ["The cut leaves half of one plane on each side, and a face that ends in a whole plane can have very different values.", "The cut breaks 9.8 Ba–Se (3.16 to 3.70 Å), 3.3 Hf–Se (2.73 to 2.78 Å) and 1.6 Mg–Se (2.53 Å) bonds per nm², for the two new faces together.", "The slab is bare and stoichiometric. A learned potential (PET-OMat) chose its cut and starting positions, from which r²SCAN+rVV10 relaxed it, with its middle held.", "The values leave out spin–orbit coupling.", "The remaining notes are on the crystal's structure and ground state.", "The gap in r²SCAN+rVV10 is typically 20 to 30% too narrow, by our tests.", "With spin–orbit coupling a gap in r²SCAN+rVV10 is usually too narrow, so it needn't be nearer the real one than the gap without."], "caution": "Some of these results are doubtful; see the notes after them.", "structure": {"cell": {"a": 4.162, "b": 18.431, "c": 13.273}, "sites": [["Ba", "4a", 0, 0.1082, 0], ["Ba", "4a", 0, 0.1298, 0.3763], ["Mg", "4a", 0, 0.443, 0.2364], ["Hf", "4a", 0, 0.2113, 0.6659], ["Se", "4a", 0, 0.0653, 0.629], ["Se", "4a", 0, 0.2828, 0.0333], ["Se", "4a", 0, 0.3051, 0.3032], ["Se", "4a", 0, 0.3513, 0.6833], ["Se", "4a", 0, 0.4979, 0.9041]], "relaxed_in": "r²SCAN+rVV10", "starting_structure": "a calculated one from the Alexandria database", "slab": {"atoms": 144, "thickness_A": 16.6, "surface_cell": {"a": 13.27, "b": 18.43, "gamma": 90.0}}}, "values": {"surface_energy_J_per_m2": null, "ionisation_energy_eV": null, "electron_affinity_eV": null}, "ground_state": {"method": "r²SCAN+rVV10", "program": "dft", "energy_above_hull_meV_per_atom": 45, "magnetic_order": "none"}, "notes_on_the_results": {"notes": ["More than 3.5 Å below the face, neighbouring atoms move 0.9 Å against each other as the slab relaxes, so it may no longer be a piece of this crystal. So its figures are unreliable, and none is given as a value.", "The remaining notes are on the crystal's structure and ground state.", "The ground state's band edges weren't searched for again with spin–orbit coupling, so its gap with that may be too wide."], "on_the_method": {"known_error": "None applies, since it gives no value."}}, "run_times": {"this_property": ["The learned potential PET-OMat, first guess at the structure, which DFT may not use (18 atoms): 9 s on 4 vCPUs (Intel Xeon).", "The learned potential PET-OMat, screening and relaxations of candidate slabs, 4 runs (at most 128 atoms): from 55 s (1 face) to 4.6 min (14 faces) on 16 vCPUs (Intel Xeon), summing to 7.9 min.", "r²SCAN+rVV10 single point, 25 runs: from 19 s (36 atoms, 10 k-points, cell with vacuum) to 13 min (108 atoms, 20 k-points, cell with vacuum) on 16 vCPUs, summing to 85 min.", "r²SCAN+rVV10 single point, 2 runs (18 atoms): 26 s (30 k-points) and 41 s (32 k-points) on 4 vCPUs.", "r²SCAN+rVV10 relaxation in a fixed cell, 9 runs (cell with vacuum): from 41 s (36 atoms, 8 k-points, 7 steps) to 13 min (144 atoms, 4 k-points, 9 steps) on 16 vCPUs, summing to 38 min.", "r²SCAN+rVV10 single point with band energies, 4 runs (cell with vacuum): from 2.8 min (54 atoms, 21 k-points, bands at 21 k-points) to 22 min (144 atoms, 6 k-points, bands at 9 k-points) on 16 vCPUs (Intel Xeon), summing to 42 min.", "r²SCAN+rVV10 single point with band energies, 2 runs (18 atoms, bands at 1 k-point): 23 s (20 k-points) and 36 s (40 k-points) on 4 vCPUs (Intel Xeon).", "HSE06 single point (18 atoms, 40 k-points): 58 s on 32 vCPUs (Intel Xeon).", "HSE06 single point, 2 runs (cell with vacuum): 5.6 min (36 atoms, 10 k-points) and 7.7 min (90 atoms, 2 k-points) on 16 vCPUs (Intel Xeon).", "Together these used 50 vCPU-hours.", "These runs were for 8 cuts of its faces together."]}}